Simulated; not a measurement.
{"formula": "RhNb3Se6", "space_group": "P6_322", "property": "optical response and colour of a metal", "method": {"name": "r²SCAN", "program": "dft", "known_error": "In our tests on 21 metals, its reflectance near 633 nm missed the measured one by 4 percentage points in the median, but by 19 to 28 in copper, TiN and AuAl₂, and in an earlier test by 38 in VN."}, "notes": ["The spectrum is that of independent particles, without local fields or spin–orbit coupling. The free electrons' damping isn't calculated, but taken as 0.1 eV. The transitions between bands are smeared by 0.1 eV, and their lifetimes, which would smooth peaks and dips, are left out.", "A reflectance is a flat surface's at normal incidence, and the colour is that of its mirror reflection in daylight. They and ε are means over polarisations. The film is free-standing and has that mean ε, and the sunlight is AM1.5G. The sphere is far smaller than the wavelength, and a value for a range is a mean over photon energy. The dip is the lowest clear local minimum from 390 to 750 nm, and its place is only rough.", "The lowest plasmon is taken as the first energy at which ε₁ rises through zero with an ε₂ under 2, or under 5 if that zero is sharp. The strongest peak of energy loss can lie far higher. Over 8 eV ε₁ often grazes zero, so the plasmon can be many eV wide, and another zero could have counted. Its energy hasn't been tested against measurement."], "structure": {"cell": {"a": 6.042, "c": 12.601}, "sites": [["Rh", "2c", "1/3", "2/3", 0.25], ["Nb", "2a", 0, 0, 0], ["Nb", "4f", "1/3", "2/3", 0.5008], ["Se", "12i", 0.0045, 0.3331, 0.8681]], "relaxed_in": "r²SCAN", "starting_structure": "a calculated one from the Materials Project"}, "values": {"unscreened_plasma_energy_of_free_electrons_eV": 1.36, "least_unscreened_plasma_energy_over_polarisations_eV": 1.26, "polarisation_of_plasmon_and_onset": "along c", "lowest_plasmon_eV": 21.45, "interband_onset_eV": null, "reflectance_percent": {"450 nm": 39, "550 nm": 39, "633 nm": 38, "650 nm": 37}, "permittivity_at_633_nm": {"ε1": 11, "ε2": 11}, "dip_in_reflectance": {"wavelength_nm": 710, "reflectance_percent": 35}, "interband_ε2": {"0.5 eV": 18, "0.75 eV": 22, "1 eV": 18, "1.25 eV": 16, "1.5 eV": 13, "2 eV": 11, "3 eV": 13, "5 eV": 12}, "colour_CIELAB": {"L*": 69, "a*": 0, "b*": 0, "C*": 1}, "sunlight_absorbed_by_an_opaque_piece_percent": 58, "daylight_through_a_10_nm_film_percent": 36, "width_of_hyperbolic_range_eV": 0.0, "absorption_of_a_small_sphere_in_water_um2_per_um3": {"400 to 700 nm": 10, "700 to 1350 nm": 6.2}, "mean_interband_ε2_from_800_to_2500_nm": 17}, "ground_state": {"method": "r²SCAN", "program": "dft", "energy_above_hull_meV_per_atom": 26, "magnetic_order": "none"}, "notes_on_the_results": {"notes": ["The free electrons' plasma energy is 1.36 eV (1.3 across c and 1.5 along c). The plasmon is given for light polarised along c, where the crystal conducts best. That polarisation's ε₁ first rises through zero at 0.55 eV, but with an ε₂ of 13 that is too damped to count as a plasmon. The lowest zero that is sharp, or has little loss, is the plasmon at 21.45 eV.", "Up to 8 eV, the mean ε₂ of the transitions between bands has local peaks of 14 at 3.2 eV and 12 at 4.7 eV. For light polarised along c, the ε₂ of the transitions between bands is already over 1 at 0.3 eV, the lowest energy that is looked at, so no onset is given. A clear window, in which it stays under 1 just above the plasmon, is looked for only where the plasmon lies under 5 eV.", "At 633 nm, depending on the polarisation, it reflects 41% across c and 33% along c, a contrast of 8 points.", "Between 0.5 and 5 eV, a small sphere of it in water absorbs with its most prominent peak at 3.96 eV, where its cross-section for each volume is 29 μm² per μm³ and ε is 2.8 + 9.5i for the polarisation that absorbs most. By 5 eV that cross-section has risen further, to 37. The sphere's plasmon needs ε₁ near −3.5 and a small ε₂.", "From 0.3 eV, the lowest energy that is looked at, to 0.54 eV, ε₁ is negative for one polarisation and positive for another, and that is the widest of several such stretches. But to count as hyperbolic it has to be larger in size than ε₂ in both, and no such range is 0.05 eV wide. Within that stretch it comes nearest at 0.49 eV, where ε is 12 + 22i across c and −10 + 16i along c."]}, "run_times": {"this_property": ["r²SCAN single point with independent-particle optics (20 atoms, 196 k-points, 307 bands, k·p interpolation between the k-points): 5.3 min on 4 vCPUs (Intel Xeon)."]}}